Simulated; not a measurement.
{"material": "amorphous SiO₂/largely crystalline HfO₂ with an oxide layer of 50% Gd and 50% Zr", "family": "dipole layers between amorphous silica and largely crystalline hafnia", "design": {"dopant": "Gd", "codopant": "Zr", "share": 50}, "added_cations_1e14_per_cm2": {"Gd": 3.63, "Zr": 3.63}, "method": "Learned potentials made this structure. NEP89 quenched the two films, and PET-MAD relaxed them, and then, with every mass set to 25 u, melted the middle of the stack at 5000 K, held it at 3200 K for 4.5 ps, cooled it to 1400 K in 9 ps and then to 100 K, and relaxed it. r²SCAN in VASP at 420 eV (PAW, Γ point, dipole correction) then relaxed it for up to 12 steps, towards 0.12 eV/Å. Atoms tagged 0 stayed where the potentials put them, and those tagged 2 moved as one body. A threshold shift is the vacuum step of a blank, which is the same stack with a layer of HfO₂, less this stack's. The learned potential is poor for open 4f shells, so it melted Y in place of Gd, and only the DFT relaxation tells the two apart. There Gd is trivalent, with its 4f electrons held in the core, so their levels are left out of the gap. Our DFT code has no PAW file of Eu, Gd or Yb with 4f in the core, so VASP calculated these cells. The undoped ones are our DFT code's.", "check_against_measurements": "This method missed its check: for six elements, differences between mean shifts were 0.32 V off, where 0.25 was allowed and predicting no change gives 0.44. That supports a large change's direction, and not its size. The other quantities are unchecked. Measured with Gd alone, in other stacks: about −0.35 V from a cap of unknown dose, though +0.11 V without the gate's silicon overlayer (Caraveo-Frescas et al., Applied Physics Letters, 2012). No measured shift was compared for Zr.", "limits": "There is no silicon channel, gate metal or fixed charge, and the layer was put at the interface by hand. The potentials have no explicit long-range electrostatics. PET-MAD's energies favour large dipoles more than r²SCAN's do, so it probably exaggerates differences between layers. The slab's free faces can set its gap. The melt's height is fixed by an assumed volume for each oxide, which the added thickness mostly repeats.", "note": "This is one small glass. Its step scatters from glass to glass by 0.6 to 1.2 V, depending on the layer, so only the mean of many is a prediction. A state's shares are of its weight inside VASP's PAW spheres, and another division would give other shares.", "zero_of_the_shifts": "The blank only adds HfO₂ to HfO₂, which should shift nothing, yet its vacuum step lies 0.26 ± 0.05 V from that of the stack with no layer, for an unknown cause. So the zero of these shifts is unsure by about that much, and those from the blank were mostly more negative than the measured ones. This layer's mean shift is negative from the blank and positive from the stack with no layer, so the calculation doesn't show which way it moves a threshold.", "threshold_shift_of_all_cells_V": {"mean": -0.202, "standard_error": 0.063, "cells": 128, "mean_from_the_stack_with_no_layer": 0.063}, "r2SCAN": {"vacuum_step_hafnia_less_silica_eV": -0.681, "slab_gap_eV": 4.337, "highest_filled_state_shares": {"O": 0.94, "Si": 0.0, "Hf": 0.05, "Zr": 0.01, "Gd": 0.01}, "lowest_empty_state_shares": {"O": 0.11, "Si": 0.0, "Hf": 0.56, "Zr": 0.28, "Gd": 0.04}, "threshold_shift_V": -1.16, "largest_force_left_eV_per_angstrom": 0.412, "dopants": {"Gd": {"effective_coordination_number": 4.76, "oxygen_bond_angstrom": 2.276, "share_of_its_oxygens_on_Si": 0.47, "share_of_its_oxygens_on_Hf": 0.53}, "Zr": {"effective_coordination_number": 4.95, "oxygen_bond_angstrom": 2.055, "share_of_its_oxygens_on_Si": 0.28, "share_of_its_oxygens_on_Hf": 0.67}}, "Si_O_Si_bridges": 43, "oxygens_on_one_Si": 10, "O_O_bonds": 0}, "structure_from_the_learned_potentials": {"cell_angstrom": [10.5, 10.5, 29.0], "elements": "O Si O Si O O Si Si O Si O Si O O O O Si O O O O Si Si O O O Si O O O O O Si O O O O Si O O O O Si O O Si Si Si O O O Si O O Si O O O O O O Si Si O O O O O Si Si Si Si O Hf O O Hf O O O Hf Hf O O O Hf O Hf O Hf O O Hf O O O O Hf O O O O O Hf Hf O O Hf Hf O O Hf Hf O Hf O O Hf O O O O O O O O Hf O Hf O Hf O O O O O O Hf O O O Hf Hf Hf O Zr O O O O Gd O O O Zr Gd O O Gd O Zr O Gd O O Zr", "tags": "0011100001111100010101111001100101010111011010111111001101100000000000111122222221121211112122221211111121212222222221211112222111221212111121111111111111111111111111", "positions_angstrom": [[10.264, 2.8, 5.32], [2.263, 7.018, 6.864], [0.611, 3.519, 16.889], [5.149, 1.25, 11.258], [4.342, 7.554, 10.314], [3.798, 2.827, 8.109], [10.419, 5.594, 7.36], [8.931, 3.667, 5.829], [3.517, 6.931, 5.861], [6.506, 7.503, 13.265], [4.446, 2.556, 10.621], [3.393, 3.294, 9.631], [8.114, 4.198, 11.576], [6.607, 9.02, 10.256], [2.628, 7.058, 8.445], [5.298, 7.05, 7.685], [6.586, 6.3, 8.277], [9.687, 7.07, 15.063], [7.691, 7.498, 8.342], [8.839, 6.43, 10.482], [1.378, 5.684, 6.681], [8.821, 1.595, 14.097], [5.182, 8.754, 10.984], [8.984, 2.569, 9.792], [0.198, 0.65, 10.448], [4.754, 1.205, 6.168], [3.985, 2.627, 6.505], [8.54, 0.02, 8.846], [0.056, 2.862, 11.83], [5.816, 10.239, 8.139], [1.142, 0.468, 5.95], [0.889, 2.362, 19.739], [9.658, 3.0, 8.39], [5.293, 8.409, 12.578], [2.437, 2.69, 5.956], [2.636, 7.301, 13.491], [10.167, 6.987, 8.136], [7.554, 5.605, 11.011], [1.963, 2.676, 10.084], [1.549, 7.918, 19.316], [7.506, 3.908, 5.042], [1.939, 6.933, 10.979], [6.956, 10.355, 9.32], [3.308, 9.922, 7.26], [8.329, 1.822, 12.529], [5.055, 7.336, 6.098], [10.165, 10.147, 9.314], [9.084, 7.426, 9.242], [6.515, 5.589, 9.748], [6.506, 1.052, 10.35], [9.769, 8.707, 9.931], [1.33, 7.035, 12.501], [1.452, 8.335, 6.356], [1.031, 9.946, 8.357], [3.091, 6.56, 9.902], [4.368, 10.219, 11.093], [5.306, 8.948, 5.874], [3.412, 4.94, 9.831], [6.78, 6.264, 12.25], [5.923, 6.235, 5.232], [10.247, 4.506, 8.542], [1.723, 9.815, 6.935], [6.281, 4.722, 5.804], [6.855, 5.044, 7.293], [4.933, 3.802, 5.876], [8.547, 2.899, 7.212], [9.44, 5.187, 6.139], [0.447, 2.175, 7.805], [0.943, 2.064, 6.235], [4.836, 10.209, 6.833], [1.139, 1.79, 11.192], [8.978, 2.838, 11.412], [5.977, 4.536, 18.138], [2.597, 7.308, 15.582], [0.684, 6.411, 23.894], [0.679, 8.853, 23.956], [9.434, 2.465, 23.533], [2.43, 6.46, 21.935], [4.18, 6.41, 23.892], [2.431, 1.213, 21.951], [2.43, 7.706, 23.524], [0.313, 4.04, 18.786], [1.546, 5.522, 15.453], [9.431, 9.185, 22.142], [6.732, 6.876, 17.569], [5.933, 2.465, 23.533], [0.636, 8.541, 12.79], [5.907, 9.211, 19.896], [3.94, 5.581, 16.064], [2.68, 6.42, 19.788], [5.928, 6.464, 21.935], [3.741, 2.348, 18.98], [0.683, 5.048, 22.417], [2.431, 3.931, 22.136], [7.682, 8.853, 23.958], [0.682, 3.61, 23.952], [8.286, 8.99, 16.001], [9.431, 7.709, 23.526], [5.795, 9.681, 17.984], [7.701, 5.207, 20.311], [8.123, 5.271, 15.946], [9.405, 8.076, 18.484], [4.222, 10.379, 20.34], [8.632, 7.084, 16.82], [4.181, 10.3, 22.434], [0.573, 10.393, 20.169], [9.434, 6.461, 21.939], [9.41, 1.133, 19.722], [7.683, 10.301, 22.436], [5.933, 3.936, 22.138], [7.683, 1.168, 23.91], [2.432, 2.463, 23.534], [0.681, 10.3, 22.434], [9.435, 3.931, 22.134], [7.685, 5.047, 22.415], [0.685, 1.166, 23.91], [4.18, 8.851, 23.954], [9.162, 6.639, 19.894], [4.183, 1.165, 23.909], [5.239, 1.476, 12.852], [2.263, 5.013, 18.366], [6.878, 1.789, 17.885], [7.312, 7.725, 20.023], [5.933, 9.189, 22.146], [7.685, 3.61, 23.948], [5.932, 1.217, 21.951], [5.931, 7.707, 23.524], [4.343, 5.08, 20.3], [3.909, 9.835, 16.87], [4.558, 7.598, 19.709], [4.181, 5.047, 22.417], [2.43, 9.186, 22.143], [6.087, 6.956, 14.701], [9.432, 1.212, 21.953], [0.59, 5.469, 20.314], [7.68, 6.413, 23.888], [9.37, 0.236, 17.932], [2.497, 1.086, 19.768], [6.185, 3.652, 15.474], [3.498, 2.657, 15.514], [4.181, 3.608, 23.95], [2.536, 4.138, 16.509], [6.01, 6.132, 19.527], [5.937, 5.555, 16.182], [3.79, 7.938, 17.054], [5.244, 2.05, 14.817], [7.58, 1.33, 15.181], [9.034, 2.945, 18.922], [7.811, 8.46, 13.196], [5.372, 0.349, 15.848], [8.181, 3.235, 16.77], [9.45, 5.574, 18.194], [2.04, 1.052, 12.276], [3.094, 9.472, 15.058], [9.468, 8.822, 14.134], [10.142, 4.999, 14.574], [9.776, 0.305, 14.188], [2.355, 0.007, 18.012], [5.696, 2.821, 19.45], [0.361, 5.824, 12.775], [0.59, 9.222, 18.172], [1.058, 8.321, 16.465], [2.731, 9.675, 12.984], [9.38, 2.965, 14.73], [7.629, 0.033, 20.281], [7.299, 0.06, 16.896]]}, "structure_after_r2SCAN": {"cell_angstrom": [10.5, 10.5, 29.0], "elements": "O Si O Si O O Si Si O Si O Si O O O O Si O O O O Si Si O O O Si O O O O O Si O O O O Si O O O O Si O O Si Si Si O O O Si O O Si O O O O O O Si Si O O O O O Si Si Si Si O Hf O O Hf O O O Hf Hf O O O Hf O Hf O Hf O O Hf O O O O Hf O O O O O Hf Hf O O Hf Hf O O Hf Hf O Hf O O Hf O O O O O O O O Hf O Hf O Hf O O O O O O Hf O O O Hf Hf Hf O Zr O O O O Gd O O O Zr Gd O O Gd O Zr O Gd O O Zr", "tags": "0011100001111100010101111001100101010111011010111111001101100000000000111122222221121211112122221211111121212222222221211112222111221212111121111111111111111111111111", "positions_angstrom": [[10.264, 2.8, 5.32], [2.263, 7.018, 6.864], [0.926, 3.462, 16.643], [5.181, 1.214, 11.155], [4.505, 7.515, 10.201], [3.798, 2.827, 8.109], [10.419, 5.594, 7.36], [8.931, 3.667, 5.829], [3.517, 6.931, 5.861], [6.575, 7.573, 13.172], [4.479, 2.555, 10.607], [3.419, 3.297, 9.629], [8.172, 4.216, 11.579], [6.713, 9.048, 10.212], [2.628, 7.058, 8.445], [5.298, 7.05, 7.685], [6.586, 6.3, 8.277], [9.839, 7.021, 14.773], [7.691, 7.498, 8.342], [8.847, 6.447, 10.48], [1.378, 5.684, 6.681], [8.942, 1.547, 13.966], [5.262, 8.762, 10.871], [8.989, 2.574, 9.779], [0.206, 0.678, 10.424], [4.754, 1.205, 6.168], [3.985, 2.627, 6.505], [8.584, 0.045, 8.776], [0.098, 2.858, 11.822], [5.816, 10.239, 8.139], [1.142, 0.468, 5.95], [1.144, 2.337, 19.42], [9.658, 3.0, 8.39], [5.339, 8.468, 12.484], [2.437, 2.69, 5.956], [2.784, 7.269, 13.422], [10.167, 6.987, 8.136], [7.573, 5.602, 11.001], [1.99, 2.687, 10.082], [1.466, 7.804, 19.199], [7.506, 3.908, 5.042], [2.116, 7.026, 10.921], [7.011, 10.38, 9.265], [3.308, 9.922, 7.26], [8.35, 1.799, 12.439], [5.055, 7.336, 6.098], [10.181, 10.161, 9.305], [9.087, 7.44, 9.242], [6.546, 5.553, 9.73], [6.554, 1.089, 10.266], [9.762, 8.729, 9.924], [1.491, 7.031, 12.422], [1.452, 8.335, 6.356], [1.031, 9.946, 8.357], [3.21, 6.562, 9.852], [4.408, 10.199, 10.902], [5.306, 8.948, 5.874], [3.488, 4.939, 9.8], [6.769, 6.274, 12.211], [5.923, 6.235, 5.232], [10.247, 4.506, 8.542], [1.723, 9.815, 6.935], [6.281, 4.722, 5.804], [6.855, 5.044, 7.293], [4.933, 3.802, 5.876], [8.547, 2.899, 7.212], [9.44, 5.187, 6.139], [0.447, 2.175, 7.805], [0.943, 2.064, 6.235], [4.836, 10.209, 6.833], [1.184, 1.773, 11.185], [9.019, 2.848, 11.386], [6.367, 4.463, 17.883], [2.771, 7.196, 15.508], [0.992, 6.462, 23.553], [0.987, 8.903, 23.615], [9.742, 2.516, 23.192], [2.738, 6.511, 21.594], [4.487, 6.46, 23.552], [2.739, 1.263, 21.61], [2.738, 7.757, 23.184], [0.593, 4.043, 18.515], [1.786, 5.459, 15.257], [9.738, 9.236, 21.801], [6.952, 6.829, 17.336], [6.241, 2.515, 23.192], [0.814, 8.536, 12.686], [6.294, 9.205, 19.662], [4.178, 5.575, 15.888], [3.076, 6.622, 19.32], [6.235, 6.515, 21.594], [3.891, 2.405, 18.586], [0.991, 5.098, 22.076], [2.739, 3.981, 21.795], [7.99, 8.904, 23.616], [0.989, 3.66, 23.611], [8.504, 8.976, 15.759], [9.739, 7.759, 23.185], [6.096, 9.442, 17.713], [8.064, 5.268, 19.994], [8.267, 5.277, 15.658], [9.554, 8.1, 18.153], [4.554, 10.473, 19.979], [8.833, 7.069, 16.539], [4.489, 10.35, 22.092], [0.874, 10.415, 19.879], [9.742, 6.511, 21.598], [9.725, 1.171, 19.441], [7.99, 10.351, 22.095], [6.24, 3.986, 21.797], [7.99, 1.218, 23.569], [2.74, 2.513, 23.193], [0.989, 10.35, 22.093], [9.743, 3.981, 21.793], [7.992, 5.098, 22.074], [0.992, 1.216, 23.569], [4.487, 8.902, 23.613], [9.586, 6.656, 19.559], [4.49, 1.216, 23.568], [5.269, 1.289, 12.759], [2.516, 5.081, 18.11], [7.097, 1.702, 17.755], [7.631, 7.74, 19.747], [6.24, 9.24, 21.805], [7.993, 3.66, 23.607], [6.24, 1.267, 21.61], [6.238, 7.758, 23.184], [4.654, 5.102, 19.952], [4.186, 9.611, 16.867], [4.901, 7.642, 19.538], [4.489, 5.097, 22.076], [2.738, 9.236, 21.802], [6.196, 7.08, 14.638], [9.74, 1.262, 21.612], [0.779, 5.385, 20.023], [7.987, 6.463, 23.547], [9.669, 0.239, 17.672], [2.754, 1.086, 19.454], [6.357, 3.602, 15.274], [3.681, 2.612, 15.284], [4.488, 3.659, 23.609], [2.804, 4.085, 16.323], [6.368, 6.132, 19.27], [6.171, 5.497, 15.959], [3.605, 7.743, 17.338], [5.422, 1.968, 14.684], [7.689, 1.219, 14.998], [9.311, 2.972, 18.704], [7.894, 8.493, 13.008], [5.492, 0.338, 15.823], [8.325, 3.276, 16.675], [9.755, 5.573, 17.827], [2.115, 1.0, 12.216], [3.504, 9.192, 15.047], [9.601, 8.807, 13.918], [10.37, 4.902, 14.398], [9.937, 0.291, 13.958], [2.608, -0.074, 17.772], [5.853, 2.788, 19.283], [0.561, 5.773, 12.583], [0.762, 9.208, 17.913], [1.167, 8.278, 16.2], [2.96, 9.637, 12.971], [9.489, 2.893, 14.638], [7.936, 0.024, 19.977], [7.508, 0.019, 16.702]]}, "run_times": ["melt and quench of 2 cells with the learned potential PET-MAD, 64 runs (166 atoms): 2,068 to 4,930 s each on 4 vCPUs (AMD EPYC, Intel Xeon).", "r²SCAN relaxation in VASP, 128 runs (166 atoms): 1,004 to 11,550 s each on 16 vCPUs (AMD EPYC, Intel Xeon).", "HSE06 single point in VASP, 4 runs (166 atoms): 1,607 to 2,056 s each on 16 vCPUs (AMD EPYC, Intel Xeon)."]}